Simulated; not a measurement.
{"formula": "(P3N5H5Cl4)(P2O2NCl4)", "space_group": "P-1", "property": "orbital make-up of the electronic states", "method": {"name": "r²SCAN+rVV10, with Löwdin's projections of the states", "program": "our DFT code", "known_error": "In our tests on 61 crystals, our DFT code and VASP agreed within 0.05 eV on a centre and 1 point on a share nine times in ten, but another choice of orbitals often changes a share by 10 to 60% of itself, and typically moves a centre by 0.1 eV, or by 0.3 for an early metal's d and 0.7 for a metal's p."}, "notes": ["Our DFT code projects the states on free atoms' orbitals, made orthogonal by Löwdin's method, and our own script averages over energy, so counts and shares are approximate.", "A shell's centre is the mean energy of the middle 80% of its filled states, over all its element's atoms, and its marks are the means around their 10% and 90% points. Its count includes its share of the bonds, so a formally empty shell has one too.", "What a shell has below the lowest energy that is counted, as in the 2s bands of N, O and F, is left out, so its count can be short.", "Energies are from the valence-band top, and states are counted down to −12 eV. A shell may have gaps between its marks, so its centre is a mean and needn't be a level. Weight in a distant band can pull a mark far out, and the centre too.", "The shares of the highest filled and the lowest empty state are means over any states that are degenerate with them. Those within 0.3 eV can differ, since a flatter band nearby can outweigh that state.", "The remaining notes are on the crystal's structure and ground state.", "In a crystal of molecules, the gap in r²SCAN+rVV10 was typically 35 to 45% narrower than by G₀W₀ in our tests."], "caution": "Some of these results are doubtful; see the notes after them.", "values": {"filled_shells": {"P 3p": {"electrons_per_atom": 1.5, "centre_eV": -5.83, "lower_mark_eV": -8.2, "upper_mark_eV": -2.9}, "O 2p": {"electrons_per_atom": 4.9, "centre_eV": -2.46, "lower_mark_eV": -5.6, "upper_mark_eV": -0.9}, "N 2p": {"electrons_per_atom": 4.4, "centre_eV": -3.56, "lower_mark_eV": -8.6, "upper_mark_eV": -0.4}, "H 1s": {"electrons_per_atom": 0.4, "centre_eV": -6.72, "lower_mark_eV": -8.9, "upper_mark_eV": -4.8}, "Cl 3p": {"electrons_per_atom": 5.2, "centre_eV": -2.59, "lower_mark_eV": -5.8, "upper_mark_eV": -1.0}}, "shares_within_0.3_eV_of_the_valence_band_top_percent": {"N 2p": 85, "Cl 3p": 10, "P 3p": 2, "the rest": 2}, "shares_within_0.3_eV_of_the_conduction_band_bottom_percent": {"Cl 3p": 39, "P 3p": 16, "N 2p": 2, "the rest": 42}, "shares_of_the_highest_filled_state_percent": {"N 2p": 85, "Cl 3p": 10, "P 3p": 1, "the rest": 2}, "shares_of_the_lowest_empty_state_percent": {"Cl 3p": 39, "P 3p": 17, "N 2p": 3, "the rest": 41}}, "structure": {"cell": {"a": 7.979, "b": 10.725, "c": 11.288, "alpha": 99.58, "beta": 100.41, "gamma": 100.71}, "sites": [["P", "2i", 0.0513, 0.238, 0.3406], ["P", "2i", 0.0608, 0.7856, 0.9177], ["P", "2i", 0.2323, 0.6426, 0.774], ["P", "2i", 0.3181, 0.6828, 0.3654], ["P", "2i", 0.3811, 0.1583, 0.6908], ["O", "2i", 0.189, 0.1416, 0.6612], ["O", "2i", 0.2761, 0.6195, 0.4671], ["N", "2i", 0.0313, 0.1141, 0.4031], ["N", "2i", 0.0575, 0.1937, 0.2003], ["N", "2i", 0.117, 0.6841, 0.6583], ["N", "2i", 0.1844, 0.6863, 0.8999], ["N", "2i", 0.2144, 0.3403, 0.4328], ["N", "2i", 0.4833, 0.2509, 0.6193], ["H", "2i", 0.0465, 0.9735, 0.6417], ["H", "2i", 0.0677, 0.1272, 0.4964], ["H", "2i", 0.1561, 0.663, 0.5757], ["H", "2i", 0.2334, 0.4377, 0.4379], ["H", "2i", 0.3133, 0.3087, 0.4805], ["Cl", "2i", 0.0875, 0.2719, 0.9683], ["Cl", "2i", 0.167, 0.8103, 0.3375], ["Cl", "2i", 0.2104, 0.9559, 0.0174], ["Cl", "2i", 0.2089, 0.4513, 0.7358], ["Cl", "2i", 0.2361, 0.547, 0.2062], ["Cl", "2i", 0.473, 0.219, 0.8743], ["Cl", "2i", 0.4415, 0.9817, 0.6597], ["Cl", "2i", 0.4857, 0.7083, 0.7792]], "relaxed_in": "r²SCAN+rVV10", "starting_structure": "a calculated one from the Materials Project"}, "ground_state": {"method": "r²SCAN+rVV10", "program": "our DFT code", "energy_above_hull_meV_per_atom": 48, "magnetic_order": "none"}, "notes_on_the_results": {"notes": ["The rest of the states lies in shells that aren't named, such as most elements' outer s, or in no orbital, as between the atoms. At the conduction-band bottom it is so large that the named shells are a poor description."]}, "run_times": {"this_property": ["Our DFT code, r²SCAN+rVV10 single point with density of states (52 atoms, 36 k-points, 240-point k-mesh for the density of states): 3.8 min on 16 vCPUs (Intel Xeon)."]}}